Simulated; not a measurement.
{"formula": "Mg2HgS3", "space_group": "Fdd2", "property": "self-trapping of a carrier as a small polaron", "of": {"carrier": "electron"}, "method": {"name": "r²SCAN supercell at one k-point, searched from several distortions in PBEsol, with the carrier's self-interaction avoided by taking its energy from an orbital of the distorted, neutral cell and its forces from a run with a twentieth of it, and corrected for the cell's size", "program": "VASP 6.6.1, with our DFT code for the permittivities, and pydefect 0.10.1 for the correction", "known_error": "In 34 cases in oxides and halides, of which only three were free holes, it agreed with measurement on whether a carrier traps itself."}, "notes": ["The supercell has 72 atoms, and its images lie 11.5 Å apart. In that cell, at one mean-value k-point, away from Γ, VASP relaxed two starting distortions with PBEsol, and then with r²SCAN the lowest that stayed localised. In r²SCAN, at that k-point, the undistorted cell's lowest empty orbital is 57% on S, 38% on Hg and 6% on Mg, counting only what lies within spheres about the atoms, which would miss much of it if it is s-like. The electron's level is the energy of the lowest empty orbital of the distorted, neutral cell.", "A starting distortion around a single atom was calculated for Hg, and for no other element.", "The values leave out spin–orbit coupling.", "The remaining notes are on the crystal's structure and ground state.", "The gap in r²SCAN is typically 20 to 30% too narrow, by our tests."], "values": {"trapping_energy_eV": 0.0}, "structure": {"cell": {"a": 8.116, "b": 24.353, "c": 11.504}, "sites": [["Mg", "8a", 0, 0, 0], ["Mg", "8a", 0, 0, 0.4986], ["Mg", "16b", 0.0015, 0.1657, 0.4978], ["Hg", "16b", 0.0004, 0.3312, 0.4989], ["S", "16b", 0, 0.2455, 0.3684], ["S", "16b", 0.0102, 0.0811, 0.875], ["S", "16b", 0.0092, 0.4173, 0.8775]], "relaxed_in": "r²SCAN", "starting_structure": "a calculated one from the Alexandria database"}, "ground_state": {"method": "r²SCAN", "program": "our DFT code", "energy_above_hull_meV_per_atom": 34, "magnetic_order": "none"}, "notes_on_the_results": {"notes": ["A localised electron is only metastable, and costs 0.43 eV more than a free one at the conduction-band bottom. So the trapping energy is given as 0. Its level lies 0.32 eV below that edge, and the distortion costs 0.75 eV.", "43% of its orbital is on one Hg, with 47% in all on four S nearby. The Hg's 4 bonds to S, of 2.58 Å, lengthen by 0.20 Å.", "These energies already include pydefect's correction for the cell's small size, mostly for the ions' polarisation beyond it. It lowers the electron's energy by 0.15 eV and deepens its level by 0.31 eV, but those parts depend on the supercell, and only the totals belong to the crystal. The correction uses a high-frequency permittivity of 4.8 to 4.9 by axis, and a static permittivity of 9.1 to 9.9 by axis."]}, "run_times": {"this_property": ["Our DFT code, r²SCAN single point (24 atoms, 25 k-points): 18 s on 4 vCPUs (AMD EPYC).", "Our DFT code, r²SCAN DFPT Γ-point phonons, permittivity and Born charges with their ground state (24 atoms, 32 k-points, further k-points of its own for the field's response): 3.4 min on 16 vCPUs (AMD EPYC).", "pydefect, finite-size charge corrections, 3 runs: 3 to 5 s each on 4 vCPUs (AMD EPYC), summing to 13 s."]}}